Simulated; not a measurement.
{"fragment": "Al(acac)", "formula": "AlC5H7O2", "abbreviations": {"acac": "acetylacetonate, C5H7O2"}, "face": "NiAl(110)", "about": "Part of a network of reactions for the thermal atomic layer deposition of NiAl on itself. The slab was cut from the crystal at rev-vdW-DF2's lattice (a = 2.881 Å), and is 6.2 Å thick, with its lowest 50% of atoms held and Al and Ni outermost. In rev-vdW-DF2 it had the lowest surface energy of 8 endings of 5 low-index faces that aren't polar, each in its smallest cell, at chemical potentials midway between those of the film's equilibria with its two neighbouring solids. In rev-vdW-DF2's tests of this slab with Cl, CO and an adatom, a finer k-mesh than the energies' moved an energy of adsorption by up to 0.02 eV (1.2%), a wider cell (where the site was the same) by 0.01 eV (1.1%), and more held layers by 0.04 eV (2.9%), where the percentages are of those energies' mean size.", "method": "Plane-wave PAW DFT. rev-vdW-DF2 made the structures and vibrations, from starts that learned potentials proposed, and r²SCAN+rVV10, optB88-vdW and RPBE are single points on those structures. optB88-vdW is close kin to rev-vdW-DF2, so their agreement shows little, and RPBE has no dispersion, so it binds large fragments too weakly. A star marks what is adsorbed. Each fragment is alone in its cell on a clean face, where a film that grows is crowded and rough. Energies are electronic, with no zero-point energy unless they say so. The slab is Al32Ni32, with its lowest 32 atoms held, in a cell of 0.94 nm² by 25 Å, with a dipole correction. Its k-mesh is 2×2 shifted for structures and 3×3 for energies, which are extrapolated from a Gaussian smearing of 0.2 eV. Each energy had a search for lower electronic states. rev-vdW-DF2's also tested for a magnet, and the other methods have spin only where it found one. Free molecules and solids were relaxed in rev-vdW-DF2 too, in cells and meshes of their own, and each method has one cutoff for them and the slab. Atoms count as bonded within 1.22 times the sum of their covalent radii plus 0.1 Å, and hollows of different stacking aren't told apart. Wavenumbers are with the slab held still, so by the reduced mass the stretch of a bond to one of its atoms is too low, by up to about half where that atom is much the lighter.", "search": "The learned potential PET-MAD relaxed 112 starts, which were made by docking it at random sites. It then tried 96 changes to the lowest. Another learned potential relaxed 144 more starts. DFT relaxed 5 of the proposed structures.", "known_errors": ["Against 9 binding energies of H, O and small molecules on Ru, Rh and Ir, derived from measurements, the mean absolute error was 0.33 eV (29% of the mean size) in rev-vdW-DF2, 0.49 (43%) in r²SCAN+rVV10, 0.33 (29%) in optB88-vdW and 0.29 (25%) in RPBE. In rev-vdW-DF2, all of them were too strong. RPBE's error is mostly that of NH₃ and two alkanes, which it binds too weakly or not at all. In rev-vdW-DF2, 7 differences between them of over 0.2 eV (0.61 on average) were 25% off, and 100% had the right sign. So rev-vdW-DF2 missed our pass mark (0.2 eV and 25%, with differences under 50% off and 85% right in sign). Trends between faces are barely tested. No measured case had a halogen, a precursor or a large ligand, or was on Mo or a compound.", "In all 26 whole reactions that were checked against tabulated enthalpies (of metal halides, carbonyls and RuO₄), all four methods put the way from the gaseous precursor to the film too far uphill, by a mean 1.6 to 1.9 eV a molecule (47% to 57% of the mean size). Their spread doesn't show this error, and how it's shared among the steps is unknown.", "A random 75 early fragments were searched again, about three times as hard and from another seed. In rev-vdW-DF2 that found a state over 0.1 eV lower (3% of a mean formation energy) in 6 of them, by at most 0.8 eV. The larger ones among them had had about 50 to 65 starts on PET-MAD, where later ones have 112."], "first_starts_that_became_something_else_on_PET-MAD": {"Al(CH3C(O)CC(CH3)O)* + H*": 3}, "formation_energy_eV": {"reaction": "Al(solid) + 5 CH4(g) + 2 H2O(g) → Al(acac)* + 8.5 H2(g)", "rev-vdW-DF2": 2.69, "r²SCAN+rVV10": 3.14, "optB88-vdW": 2.39, "RPBE": 4.3, "range": "1.91 eV, 61% of their mean size (0.75 eV without RPBE)", "signs": "agree"}, "in_rev-vdW-DF2": {"bonded": "Al to 2 Al and 2 Ni", "bonds_to_the_slab_Å": {"Al1–Ni(s)": [2.34, 2.42], "Al1–Al(s)": [2.85, 2.85]}, "own_bonds_Å": {"C2–C6": 1.49, "Al1–O7": 1.83, "C6–O7": 1.3, "C6–C8": 1.4, "C8–C10": 1.4, "C10–C11": 1.49, "Al1–O15": 1.83, "C10–O15": 1.3}, "bader_charge_e": 0.93, "bader_charges_e": {"Al1": 1.91, "C2": 0.02, "C6": 0.71, "O7": -1.31, "C8": -0.04, "C10": 0.71, "C11": 0.02, "O15": -1.31}, "work_function_eV": {"clean": 4.89, "with_it": 3.32}, "d_band_centre_of_the_bonded_atoms_when_clean_eV": -1.53, "largest_move_of_a_slab_atom_Å": 0.12, "wavenumbers_cm-1": "8i 16 39 75 92 114 130 143 155 172 204 263 365 380 410 525 529 603 637 684 785 932 932 1000 1006 1010 1012 1167 1283 1335 1346 1353 1407 1412 1419 1426 1484 1519 2926 2928 2994 2995 3053 3054 3118", "structure_Å": "Al1 0.00 0.00 1.82; C2 3.10 0.05 4.45; H3 3.40 0.72 5.27; H4 3.14 -1.00 4.79; H5 3.82 0.14 3.62; C6 1.74 0.36 3.92; O7 1.29 -0.47 3.04; C8 1.02 1.50 4.34; H9 1.48 2.16 5.07; C10 -0.28 1.78 3.90; C11 -1.05 2.95 4.41; H12 -2.05 2.63 4.74; H13 -1.20 3.65 3.57; H14 -0.53 3.47 5.22; O15 -0.90 1.05 3.02; Al(s) 1.75 -1.22 -0.07; Al(s) -1.73 1.24 -0.07; Ni(s) -0.79 -1.12 -0.08; Ni(s) 0.81 1.15 -0.14"}, "run_times": ["a search for a fragment's poses with the learned potential PET-MAD (79 atoms): 745 s on 16 vCPUs (AMD EPYC).", "relaxations with a learned potential, and not DFT (79 atoms): 33 s on one shared H100.", "rev-vdW-DF2 relaxation of a slab, 6 runs (64 to 79 atoms): 23 to 258 s each on 16 vCPUs (AMD EPYC).", "rev-vdW-DF2 single point on a slab, with a search for lower electronic states, 3 runs (64 to 79 atoms): 12 to 255 s each on 16 vCPUs (AMD EPYC).", "r²SCAN+rVV10 single point on a slab, with a search for lower electronic states, 2 runs (64 to 79 atoms): 68 to 149 s each on 16 vCPUs (AMD EPYC).", "optB88-vdW single point on a slab, with a search for lower electronic states, 2 runs (64 to 79 atoms): 25 to 75 s each on 16 vCPUs (AMD EPYC).", "RPBE single point on a slab, with a search for lower electronic states, 2 runs (64 to 79 atoms): 17 to 44 s each on 16 vCPUs (AMD EPYC).", "rev-vdW-DF2 force constants of an adsorbate by finite differences in the DFT code, 3 runs (79 atoms): 460 to 573 s each on 16 vCPUs (AMD EPYC)."]}